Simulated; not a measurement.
{"formula": "SrLuCuS3", "space_group": "Cmcm", "property": "lattice thermal conductivity", "of": {"temperature_K": 300}, "method": {"name": "harmonic phonons by finite displacements in r²SCAN", "program": "Our DFT code for the forces and phonopy 4.13 for the interpolation, with our own scripts for the force constants and sums", "known_error": "In our tests of r²SCAN, 11 of 136 crystals with a measured structure had an imaginary mode, and in 7 crystals whose lowest mode was at 20i to 73i cm⁻¹, VASP's lay within 9 cm⁻¹ of it."}, "notes": ["Wavevectors q are in the reciprocal axes of the conventional cell. After ≡ comes the shortest equivalent one.", "The remaining notes are on the crystal's structure and ground state.", "r²SCAN puts Cu's and Ag's filled d levels too high, so such a compound's gap is typically 0.6 to 1.1 eV too narrow, and can close."], "caution": "Some of these results are doubtful; see the notes after them.", "values": {"conductivity_W_per_m_K": null}, "structure": {"cell": {"a": 3.889, "b": 12.977, "c": 10.01}, "sites": [["Sr", "4c", 0, 0.2518, 0.25], ["Lu", "4a", 0, 0, 0], ["Cu", "4c", 0, 0.5283, 0.25], ["S", "4c", 0, 0.9256, 0.25], ["S", "8f", 0, 0.3653, 0.5648]], "relaxed_in": "r²SCAN", "starting_structure": "a measured one from the Crystallography Open Database"}, "ground_state": {"method": "r²SCAN", "program": "our DFT code", "energy_above_hull_meV_per_atom": 0, "magnetic_order": "none"}, "notes_on_the_results": {"notes": ["No conductivity was calculated, since the Boltzmann equation needs every phonon to be real.", "There are imaginary modes at 1 of the 6 wavevectors that were calculated. The lowest calculated mode is 12i cm⁻¹ at the zone-boundary point q = (1, 0, 0) ≡ (0, 1, 0). It has 41% of its kinetic energy on Lu, 29% on Sr and 21% on S, and moves the atoms mostly along c. Sr moves furthest. So the crystal would probably distort at 0 K, unless zero-point motion prevents it. Heat can make such a structure stable, which harmonic phonons can't show.", "The remaining notes are on the crystal's structure and ground state.", "An estimate puts this formula's other structure higher. It rests on a stored DFT result in our DFT code's r²SCAN+rVV10, shifted by a fit to the scale of our DFT code's r²SCAN. Only the shift depends on a structure that a learned potential relaxed."]}, "run_times": {"this_property": ["Our DFT code, r²SCAN single point, 15 runs (12 atoms, 96 k-points): 19 to 39 s each on 4 vCPUs (AMD EPYC), summing to 8.2 min.", "Our DFT code, r²SCAN single point, 41 runs (24 atoms, 48 k-points): 21 to 37 s each on 16 vCPUs (AMD EPYC), summing to 20 min.", "Our DFT code, r²SCAN DFPT permittivity and Born charges with their ground state (12 atoms, 81 k-points, further k-points of its own for the field's response): 80 s on 4 vCPUs (Intel Xeon 6975P-C).", "phonopy, phonon spectrum and thermal properties from given force constants (12 atoms): 3 s on 4 vCPUs (AMD EPYC).", "phonopy, phonon density of states from given force constants (12 atoms): 3 s on 4 vCPUs (AMD EPYC).", "Together these used 5.9 vCPU-hours."]}}